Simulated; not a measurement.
{"material": "amorphous In₆₁Ga₃₉ oxide", "nominal_atomic_percent": {"Ga": 15.6, "In": 24.4, "O": 60.0}, "how_its_cells_were_made": "The learned potential PET-MAD-S 1.6 cooled 6 melts of about 100 atoms (starting temperature 3300 to 3600 K) at 72 to 240 K/ps, with its pressure corrected to DFT's, to 45% of their starting temperature, and then to 300 K in a few ps. VASP, in r²SCAN+rVV10 without spin, then relaxed each glass's atoms and volume at 0 K. Springs kept the hot anions from pairing. So fast a quench leaves more disorder than a real glass has, and the composition may really crystallise or unmix.", "cell": "Number 5 of 6. One cell's values scatter about the glass's.", "atoms_in_the_cell": {"Ga": 16, "In": 24, "O": 60}, "structure": {"method": "A learned potential's quench, last relaxed in r²SCAN+rVV10 by our DFT code.", "cubic_cell_side_angstrom": 10.805, "positions_angstrom": {"Ga": [[7.18, 4.7, 4.39], [1.96, 7.56, 6.01], [2.49, 8.61, 9.52], [10.52, 8.16, 0.27], [7.69, 7.47, 1.97], [1.75, 2.48, 6.08], [7.9, 4.13, 1.52], [0.4, 10.55, 4.91], [10.59, 0.21, 9.9], [5.44, 1.12, 6.87], [9.04, 4.29, 9.73], [8.07, 7.04, 8.85], [1.98, 0.33, 0.98], [4.65, 2.91, 4.33], [1.7, 8.36, 3.1], [8.23, 10.54, 5.25]], "In": [[5.53, 6.02, 10.43], [2.1, 5.91, 1.13], [2.17, 4.91, 4.29], [3.59, 10.65, 4.06], [9.59, 2.65, 4.33], [7.7, 7.44, 5.35], [10.23, 8.75, 7.6], [2.3, 2.87, 9.4], [0.48, 3.01, 1.33], [7.71, 10.06, 10.1], [8.66, 1.64, 7.48], [9.85, 5.04, 6.56], [4.46, 8.71, 1.27], [5.08, 8.04, 7.88], [4.63, 7.42, 4.31], [4.42, 4.64, 6.92], [2.29, 10.49, 7.28], [4.16, 3.25, 1.36], [9.65, 10.51, 2.08], [4.72, 0.22, 9.8], [6.28, 0.29, 2.53], [6.17, 2.85, 9.51], [10.11, 6.37, 3.22], [1.24, 5.73, 8.83]], "O": [[3.21, 7.3, 2.4], [0.41, 9.93, 0.6], [3.37, 6.19, 5.63], [0.57, 6.74, 7.07], [5.91, 10.29, 0.64], [0.95, 1.52, 10.44], [6.06, 7.31, 1.19], [5.07, 1.89, 2.72], [7.16, 0.69, 6.37], [1.08, 6.9, 4.35], [1.93, 0.78, 5.19], [8.44, 6.55, 7.15], [10.36, 4.56, 8.52], [6.56, 0.78, 9.09], [8.91, 5.48, 4.73], [5.79, 8.18, 5.95], [6.3, 3.83, 0.59], [1.46, 7.26, 10.25], [8.77, 3.23, 6.14], [6.4, 6.34, 3.95], [3.04, 10.17, 10.55], [4.25, 7.99, 10.02], [6.92, 8.47, 8.96], [7.74, 5.64, 9.94], [2.63, 4.44, 8.07], [8.6, 7.99, 3.49], [1.71, 1.68, 7.72], [2.94, 8.26, 7.65], [3.21, 3.4, 5.53], [9.37, 3.57, 0.56], [1.31, 4.35, 10.62], [0.49, 7.4, 1.78], [0.85, 4.77, 2.58], [9.01, 0.56, 0.25], [7.83, 3.4, 3.22], [0.24, 9.6, 3.41], [2.67, 9.97, 2.3], [1.03, 9.74, 8.85], [2.91, 8.74, 4.72], [8.81, 9.06, 6.07], [9.41, 10.73, 8.47], [0.87, 9.31, 6.2], [3.84, 5.08, 0.33], [5.36, 5.95, 8.3], [8.05, 0.1, 3.46], [8.56, 5.83, 1.83], [5.21, 9.42, 3.24], [3.85, 4.24, 3.18], [0.55, 3.71, 5.34], [10.43, 1.67, 2.74], [8.09, 3.01, 8.87], [5.14, 2.74, 7.71], [9.81, 0.79, 5.5], [5.83, 3.94, 5.34], [9.73, 7.8, 9.39], [2.37, 2.0, 1.71], [4.73, 1.16, 5.16], [4.35, 10.61, 7.72], [8.73, 8.72, 0.9], [4.16, 2.22, 10.25]]}}, "density": {"method": "The volume that VASP's r²SCAN+rVV10 gave after the learned potential's quench.", "known_error": "It was 4% from the measured density (root mean square) in 45 oxide glasses and dense films.", "g_per_cm3": 6.36}, "thermal_conductivity": {"method": "Calculated by the harmonic theory of Allen and Feldman, in r²SCAN+rVV10 without spin, by our plane-wave PAW DFT code. That relaxed the cell's atoms again at its volume, to 0.003 eV/Å, and found its force constants by perturbation theory, at 500 eV and Γ. They were interpolated to 4×4×4 wavevectors, with the long-ranged forces of the Born charges. A mode's diffusivity sums its couplings to the others by the heat flux, and we gave that sum's delta function a Gaussian's standard deviation of 1 meV, which is four spacings of the lower half of the modes. The modes have Bose–Einstein statistics, and the structure is frozen at every temperature. Anharmonicity, the long free paths of sound waves, any electrons' heat and a film's interfaces are left out.", "known_error": "It usually reads low, and it failed its check on films. For about 55 bulk oxide glasses at room temperature, it gave a median 0.8 of the measured value, and 0.65 to 1.1 for eight in ten. About a quarter of those were measured as diffusivities, which we multiplied by our own heat capacities. For 19 oxide and nitride films the median was 0.8 too, but that range was 0.5 to 1.6, and it predicted the changes between one laboratory's films no better than assuming none. In–Zn and In–Ga–Zn oxides read 0.45 to 0.75, and no oxide of Hf or Zr could be checked. Other temperatures are nearly unchecked, and the cold values can be much lower still, as Si₃N₄'s was at 100 K.", "at_300_k_w_per_m_k": 0.829, "along_x_y_and_z_at_300_k_w_per_m_k": [0.807, 0.744, 0.935], "by_temperature_w_per_m_k": {"100 K": 0.462, "150 K": 0.608, "200 K": 0.71, "250 K": 0.78, "300 K": 0.829, "400 K": 0.888, "500 K": 0.92, "600 K": 0.939}}, "dielectric_response": {"method": "Perturbation theory in r²SCAN+rVV10 by our DFT code, on a shifted 2×2×2 mesh, with the ions' part from the harmonic modes at Γ. One soft mode can dominate that part in a cell.", "known_error": "These weren't themselves checked against measurements. In 356 oxide cells both constants were a median 2% above those of a method in VASP, whose static constant erred by about 25% against measured oxides. That one was 1.6 to 1.8 times too high for five of nine films with much La or Zr, and only 0.4 to 0.6 of the four highest measured constants, those of Nb₂O₅, SrTa₂O₆, LaLuO₃ and a bismuth borate.", "electronic_dielectric_constant": 4.19, "static_dielectric_constant": 14.8, "mean_born_charges_e": {"Ga": 2.98, "In": 3.26, "O": -2.1}}, "notes_on_the_results": {"remarks": ["1 of the 6 melts showed Bragg peaks at first, and ended amorphous only when cooled again, faster."]}, "run_times": ["r²SCAN+rVV10 relaxation, perturbation theory with a field and Allen–Feldman sums in our DFT code (100 atoms): 912 s on 16 vCPUs (AMD EPYC)."]}